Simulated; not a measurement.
{"formula": "Nb2RhSe6", "space_group": "C2/m", "property": "plasma frequency and Fermi velocity", "method": {"name": "r²SCAN+rVV10", "program": "The DFT code and BoltzTraP2 26.3.1", "known_error": "In our tests on 28 metals, its plasma frequencies missed the measured ones by 13% in the median and were mostly too high, most of all in the magnets Fe and FeSn, at 1.7 and 2.6 times the measured."}, "notes": ["BoltzTraP2 interpolated the bands from 760 irreducible k-points. The sums over the Fermi surface are at 300 K, without spin–orbit coupling. The plasma frequency is Drude's, unscreened. All electrons are taken to have one mean free path λ, which isn't calculated. Correlations that make electrons heavier are left out."], "values": {"plasma_frequency_eV": 2.36, "rms_fermi_velocity_1e5_m_per_s": 3.96, "resistivity_times_mean_free_path_1e-16_ohm_m2": 36.2, "lowest_plasma_frequency_eV": 0.61, "highest_plasma_frequency_eV": 3.83, "resistivity_times_mean_free_path_along_best_axis_1e-16_ohm_m2": 14.3, "resistivity_times_mean_free_path_along_worst_axis_1e-16_ohm_m2": 381}, "structure": {"cell": {"a": 12.699, "b": 3.324, "c": 10.468, "beta": 117.01}, "sites": [["Rh", "2a", 0, 0, 0], ["Nb", "4i", 0.3228, 0, 0.7129], ["Se", "4i", 0.0035, 0, 0.2348], ["Se", "4i", 0.2145, 0, 0.1218], ["Se", "4i", 0.3393, 0, 0.4604]], "relaxed_in": "r²SCAN+rVV10", "starting_structure": "a calculated one from the Alexandria database"}, "ground_state": {"method": "r²SCAN+rVV10", "program": "dft", "energy_above_hull_meV_per_atom": 75, "magnetic_order": "none"}, "notes_on_the_results": {"notes": ["The plasma frequency is 3.83 eV along b, 1.31 at 14° from the normal to the ab plane and 0.61 at 14° from a, with a root mean square of 2.36. On their own k-mesh, these sums have 0.30 states per eV and atom at the Fermi level.", "The resistivity times λ is 14.3 × 10⁻¹⁶ Ω m² along b, 95.5 at 15° from the normal to the ab plane and 381 at 15° from a, with a harmonic mean of 36.2."]}, "run_times": {"this_property": ["r²SCAN+rVV10 single point with band energies, 5 runs (9 atoms, 240 k-points): from 9 s (bands at 111 k-points) to 24 s (bands at 320 k-points) on 16 vCPUs (AMD EPYC), summing to 93 s.", "BoltzTraP2, band interpolation and Boltzmann transport, 3 runs (9 atoms, 3 bands): from 2 s (314 irreducible k-points) to 4 s (760 irreducible k-points) on 4 vCPUs (AMD EPYC), summing to 9 s.", "Together these used 25 vCPU-minutes."]}}